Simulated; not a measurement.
{"formula": "Mg2CoRhSb2", "space_group": "Ibam", "property": "magnetic moments under pressure", "method": {"name": "r²SCAN, from cells of slightly less and more volume with the shape and atoms relaxed, at 0 K", "program": "dft", "known_error": "In our tests of r²SCAN on three strongly magnetic metals, the net moment's fall with pressure was within 12% of the measured one in two of them, but three times too small in YFe₂, and in 29 crystals whose d ln m/d ln V was 1 or more, another meta-GGA found no magnetic order in half, and typically differed by a factor of two in the rest."}, "notes": ["The values leave out spin–orbit coupling.", "The remaining notes are on the crystal's structure and ground state.", "r²SCAN puts the magnetic metals Cr, Fe and Co too low in energy beside many of their compounds, so one that has been made can seem unstable, most of all where that element is among its competing phases.", "r²SCAN can give a metal moments that are too large, or that the real one lacks, and can choose the wrong order."], "caution": "The crystal's structure or ground state is in some doubt; see the notes after the results.", "structure": {"cell": {"a": 6.098, "b": 12.39, "c": 6.013}, "sites": [["Mg", "8j", 0.2428, 0.3612, 0], ["Co", "4a", 0, 0, 0.25], ["Rh", "4b", 0.5, 0, 0.25], ["Sb", "8j", 0.2307, 0.1264, 0]], "relaxed_in": "r²SCAN", "starting_structure": "a calculated one from the Alexandria database"}, "values": {"log_moment_slope_with_log_volume": 1.28, "hydrostatic_bulk_modulus_GPa": 83.7}, "ground_state": {"method": "r²SCAN", "program": "dft", "energy_above_hull_meV_per_atom": 55, "magnetic_order": "ferromagnetic", "kind_of_order_is_decided_in_this_method": false}, "notes_on_the_results": {"notes": ["With 2% less and more volume (steps of 0.02 in ln V), and the shape and atoms relaxed, in the same magnetic order, the pressure changes by +1.75 and −1.60 GPa, which is a bulk modulus of 83.7 GPa. Each 1% of volume changes a by 0.38%, b by 0.29% and c by 0.33%.", "The integral of the spin density's size, which is 0.28 μB per atom, changes by −2.61% when squeezed and by +2.52% when stretched, so d ln m/d ln V is 1.28. The net moment changes by −0.035 and +0.036 μB per formula unit.", "The remaining notes are on the crystal's structure and ground state.", "The magnetic order is undecided, since the lowest states are too close to rank with confidence."]}, "run_times": {"this_property": ["r²SCAN relaxation in a fixed cell, 6 runs (12 atoms, 432 k-points, spin-polarised): from 29 s to 45 s (both of those: 3 steps) on 16 vCPUs (Intel Xeon), summing to 3.8 min."]}}